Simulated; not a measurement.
{"formula": "NaTiF4", "space_group": "Pbcn", "property": "band gap and magnetic moments under pressure", "method": {"name": "r²SCAN+U (U = 1.4 eV on Ti), from cells of slightly less and more volume with the shape and atoms relaxed, at 0 K", "program": "dft", "known_error": "In our tests of r²SCAN on nine mostly stiff crystals without moments, the gap's dE/d ln V was on average 1.0 eV from the measured one and its dE/dP 7 meV per GPa, though a soft crystal's error per GPa can be many times that, and those tests say nothing of a magnet's slopes."}, "notes": ["The remaining notes are on the crystal's structure and ground state.", "In our tests on five chlorides and bromides, the gap in r²SCAN with a U was up to 1.5 eV too narrow. We have tested no fluoride, whose gap may be several eV too narrow.", "r²SCAN+U can choose the wrong magnetic order, or give one to a crystal that really has none.", "A U can give moments to a compound with one d electron that really has none, as it does the metal SrVO₃, and VO₂, whose ions really pair."], "caution": "Some of these results are doubtful; see the notes after them.", "structure": {"cell": {"a": 4.961, "b": 5.801, "c": 11.009}, "sites": [["Na", "4a", 0, 0, 0], ["Ti", "4c", 0, 0.3334, 0.25], ["F", "8d", 0.1794, 0.3097, 0.0991], ["F", "8d", 0.2447, 0.0757, 0.3159]], "relaxed_in": "r²SCAN+U (U = 1.4 eV on Ti)", "starting_structure": "a measured one from the Crystallography Open Database"}, "values": {"gap_slope_with_pressure_meV_per_GPa": -6.2, "gap_slope_with_log_volume_eV": 0.33, "least_direct_gap_slope_with_log_volume_eV": 0.2, "log_moment_slope_with_log_volume": 0.04, "hydrostatic_bulk_modulus_GPa": 52.8}, "ground_state": {"method": "r²SCAN+U", "program": "dft", "energy_above_hull_meV_per_atom": 0, "band_gap_eV": 2.29, "magnetic_order": "antiferromagnetic"}, "notes_on_the_results": {"notes": ["With 2% less and more volume (steps of 0.02 in ln V), and the shape and atoms relaxed, in the same magnetic order, the pressure changes by +1.12 and −1.00 GPa, which is a bulk modulus of 52.8 GPa. Each 1% of volume changes a by 0.31%, b by 0.24% and c by 0.45%.", "The r²SCAN+U gap changes by −7 meV when squeezed and by +6 meV when stretched, so dE/d ln V is 0.33 eV and dE/dP is −6.2 meV per GPa.", "The least direct gap changes by −5 meV when squeezed and by +3 meV when stretched, so its dE/d ln V is 0.20 eV and its dE/dP is −3.9 meV per GPa.", "The integral of the spin density's size, which is 0.18 μB per atom, changes by −0.09% when squeezed and by +0.07% when stretched, so d ln m/d ln V is 0.04.", "A slope of under 1 eV in the volume is within the method's error, so even its sign is unsure."]}, "run_times": {"this_property": ["r²SCAN+U relaxation in a fixed cell, 6 runs (24 atoms, 120 k-points, spin-polarised): from 44 s (2 steps) to 88 s (4 steps) on 16 vCPUs (AMD EPYC), summing to 6.7 min.", "r²SCAN+U single point with band energies, 3 runs (24 atoms, 120 k-points, spin-polarised): from 27 s (bands at 24 k-points) to 38 s (bands at 41 k-points) on 16 vCPUs (AMD EPYC), summing to 1.7 min.", "Together these used 2.2 vCPU-hours."]}}